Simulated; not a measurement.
{"formula": "AgInSn", "space_group": "Ima2", "property": "electric field gradients and quadrupole couplings", "method": {"name": "r²SCAN", "program": "dft", "known_error": "In our tests on 74 crystals, 83 quadrupole couplings of various elements lay typically 10% from the measured ones, and within 25% four times in five, though small ones can be far off."}, "notes": ["The gradients are for atoms at rest. Vzz is the tensor's principal value of largest size. A coupling is the size of eQVzz/h, for the isotope's tabulated quadrupole moment Q (Stone, IAEA, INDC(NDS)-0833, 2021).", "Spin–orbit coupling is left out, which can move the gradients at and beside In and Sn. In our tests it moved some heavy elements' by next to nothing, and Bi's in Bi₂Se₃ by over half.", "The remaining notes are on the crystal's structure and ground state.", "r²SCAN puts grey tin, the reference for Sn, about 0.1 eV per atom too far below white tin, the metal (against the real difference in Mehl et al., arXiv:2010.07168). So a metal's formation energy can be about 0.1 eV too high for each Sn atom, as our fit to measured intermetallics also finds, with a wide scatter. That changes its energy above the hull only where elemental Sn is a competing phase."], "caution": "Some of these results are doubtful; see the notes after them.", "structure": {"cell": {"a": 5.805, "b": 6.9, "c": 6.874}, "sites": [["Ag", "4a", 0, 0, 0], ["In", "4b", 0.25, 0.1594, 0.3399], ["Sn", "4b", 0.25, 0.6541, 0.1526]], "relaxed_in": "r²SCAN", "starting_structure": "a calculated one from the Alexandria database"}, "values": {"sites": {"Ag": {"Vzz_1e21_V_per_m2": -1.76, "asymmetry": 0.0}, "In": {"Vzz_1e21_V_per_m2": 4.34, "asymmetry": 0.71, "Vzz_axis": "along a", "isotope": "115In", "quadrupole_coupling_size_MHz": 81.0, "highest_NQR_line_MHz": 12.9}, "Sn": {"Vzz_1e21_V_per_m2": -3.88, "asymmetry": 0.84}}}, "ground_state": {"method": "r²SCAN", "program": "dft", "energy_above_hull_meV_per_atom": 89, "magnetic_order": "none"}, "notes_on_the_results": {"notes": ["By Löwdin's projections, In's p orbital along the axis of Vzz holds 0.61 electrons, and the two across it 0.68 each on average. These counts move charge from anions to cations, so they compare only between sites with like neighbours, and to about 0.03 electron. In our tests an imbalance of under 0.2 electron followed the gradient poorly.", "At Ag and Sn, a coarser mesh of k-points may change the gradient by up to a quarter, or by 0.04 × 10²¹ V/m² where it is small.", "Where the asymmetry is near 1, Vzz's sign and axis say little."]}, "run_times": {"this_property": ["r²SCAN single point with electric field gradients (6 atoms, 2,916 k-points): 26 s on 16 vCPUs (AMD EPYC).", "r²SCAN single point with electric field gradients (6 atoms, 11×11×11 k-mesh): 38 s on 4 vCPUs (AMD EPYC).", "r²SCAN single point (6 atoms, 9×9×9 k-mesh): 33 s on 4 vCPUs (AMD EPYC).", "Together these used 12 vCPU-minutes."]}}